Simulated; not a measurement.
{"formula": "SnVS2", "space_group": "R-3m", "property": "magnetocrystalline anisotropy and orbital moments", "method": {"name": "r²SCAN with spin–orbit coupling, in the projected form, by second variation, summed by tetrahedra", "program": "dft", "known_error": "On 20 ferromagnetic metals in our tests, given their measured structures and orders, it had the measured easy direction for 16 and the anisotropy constant within a factor of two for 10, but another order can reverse its sign. r²SCAN has no unique form for spins that can tilt. On 60 random magnets with small cells, in the DFT code but with smearing, older PAW data and coarser k-meshes, the spin–orbit part in its multicollinear form, which we trust less, differed from the projected form's by a median of 21%, and had the other sign for 6. In the projected form, second variation came within 10% of self-consistent runs for 56 of the 58 of those that had both."}, "notes": ["The anisotropy is for 0 K, and includes the dipolar energy. We haven't tested the orbital moments against measurements.", "The remaining notes are on the crystal's structure and ground state.", "Without a U, r²SCAN can turn an insulating sulfide or selenide with moments into a metal, as r²SCAN did GaV₄S₈ in our tests, though most such metals had no gap in HSE06 either.", "r²SCAN can give a metal moments that are too large, or that the real one lacks, and can choose the wrong order."], "caution": "Some of these results are doubtful; see the notes after them.", "structure": {"cell": {"a": 3.387, "c": 24.926}, "sites": [["Sn", "3a", 0, 0, 0], ["V", "3b", 0, 0, 0.5], ["S", "6c", 0, 0, 0.111]], "relaxed_in": "r²SCAN", "starting_structure": "a calculated one from the Alexandria database"}, "values": {"anisotropy_constant_MJ_per_m3": 0.003, "anisotropy_energy_meV_per_magnetic_atom": 0.0015, "hard_axis": "[0.50 1 0]", "direction_is_clear_of_the_k_point_error": false, "orbital_moments_μB": {"spins along a": {"V": -0.031}, "spins along [0.05 0.11 1]": {"V": -0.03}}}, "ground_state": {"method": "r²SCAN", "program": "dft", "energy_above_hull_meV_per_atom": 104, "magnetic_order": "antiferromagnetic"}, "notes_on_the_results": {"notes": ["In the calculated order, spins are opposed in 2/3 of the V–V pairs at 3.39 Å. The real crystal's pattern can be another.", "Spin–orbit coupling is added to the collinear state by second variation. In r²SCAN the spin moments within atomic spheres are V ±1.45, S ±0.03 μB.", "The easiest direction comes out as a. Spins along [0.05 0.11 1] cost 0.0015 meV per magnetic atom more, and along [0.50 1 0], the hardest, 0.1585. The barrier between the first two is K = 0.0030 MJ/m³, to within about 0.0083 from the k-points and how they are summed. K is too near its error, so which direction is easier isn't settled. The order has less symmetry than the crystal, and this is for the domain whose spins are reversed by the shortest step along [110] and kept by that along a.", "In meV per magnetic atom, the energy along [0.05 0.11 1] less that along a is made of −0.0017 from spin–orbit coupling in second variation with smearing, −0.0009 from removing the smearing and +0.0042 from the dipolar fields between the atoms (without a sample's shape). Half the change in each element's spin–orbit energy is Sn +0.0114, V −0.0053, S −0.0063. That splits what two elements cause together equally between them, and would add up to the first part if second order were exact. The shares leave out what removing the smearing adds, so they are at best a rough guide to which element causes the anisotropy.", "Orbital moments are means over a site's atoms, projected on orthogonalised (Löwdin) atomic orbitals, in second variation, and positive where parallel to the atom's spin.", "The elements' parts nearly cancel, so second variation may be far off a self-consistent result.", "The dipolar part is summed over the spin density of the run without spin–orbit coupling. It leaves out each atom's field on itself, taking an atom to be all the points that lie nearest to it. With touching spheres as the atoms, it would be +0.0040 meV per magnetic atom, in place of +0.0042.", "In its projected form, r²SCAN sees the spin density only along the direction that is being tested, so a tilt of the spins away from that direction has no exchange field.", "The finest k-mesh has 2,304 points. The directions' energies are summed on it by tetrahedra, which have no smearing but converge more slowly with the k-mesh. The density, the spin and orbital moments and the elements' shares have a Gaussian smearing of 0.1 eV. The PAW data and the cutoff, of 429 eV, are the defaults of the DFT code.", "The remaining notes are on the crystal's structure and ground state.", "Another structure of this formula, one built by analogy with a form of SnTaS₂, in space group P6_3/mmc, lies 12 meV per atom below the crystal.", "In its magnetic order, a distortion strains the crystal by up to 1.5% and shifts atoms by up to 0.01 Å, which is averaged out in the structure that is given."]}, "run_times": {"this_property": ["r²SCAN single point (8 atoms, 288 k-points, spin-polarised): 20 s on 4 vCPUs (Intel Xeon).", "NumPy and SciPy, dipolar sum over the spin density: 2 s on 4 vCPUs (Intel Xeon).", "r²SCAN single point with force-theorem magnetic anisotropy, continued from the converged state (8 atoms, 288 k-points, 2,304-point k-mesh for the non-self-consistent bands, spin-polarised): 3.0 min on 4 vCPUs (Intel Xeon).", "Together these used 13 vCPU-minutes."]}}